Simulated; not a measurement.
{"formula": "BaFe2P2", "space_group": "I4/mmm", "property": "magnetic ordering temperature, exchange couplings and magnons", "method": {"name": "r²SCAN linear response, with a classical Monte Carlo", "program": "The DFT code and UppASD 6.0.2"}, "notes": ["The spins are turned slightly, with all the electrons free to relax, and the energy is mapped on E = −Σ J e·e over pairs of unit vectors, so a positive J favours parallel spins.", "The model leaves out anisotropy, which can hold a collinear order against a small gain.", "The Curie–Weiss temperature is much rougher than an ordering temperature, and can have the wrong sign where couplings compete.", "A coupling's neighbours are the number of such pairs that an atom of its first site has, on average.", "The remaining notes are on the crystal's structure and ground state.", "In square sheets of Fe in tetrahedra, r²SCAN gives moments that are too large, and often a gap. Real crystals with such sheets are mostly metals, with smaller moments or, as in FeSe and LiFeAs, no magnetic order.", "r²SCAN can give a metal moments that are too large, or that the real one lacks, and can choose the wrong order."], "caution": "Some of these results are doubtful; see the notes after them.", "structure": {"cell": {"a": 3.899, "c": 12.69}, "sites": [["Ba", "2a", 0, 0, 0], ["Fe", "4d", 0, 0.5, 0.25], ["P", "4e", 0, 0, 0.3472]], "relaxed_in": "r²SCAN", "starting_structure": "a measured one from the Crystallography Open Database"}, "values": {"neel_temperature_K": null, "mean_field_temperature_K": null, "curie_weiss_temperature_K": -1430, "model_keeps_the_order": false, "magnon_bandwidth_meV": null, "mean_spins_with_what_they_induce_μB": {"Fe": 2.66}, "chief_couplings": [{"pair": "Fe–Fe", "distance_Å": 2.76, "neighbours": 2, "spins": "opposed", "J_meV": -109.1}, {"pair": "Fe–Fe", "distance_Å": 2.76, "neighbours": 2, "spins": "parallel", "J_meV": 10.7}, {"pair": "Fe–Fe", "distance_Å": 3.9, "neighbours": 4, "spins": "opposed", "J_meV": -41.2}, {"pair": "Fe–Fe", "distance_Å": 5.51, "neighbours": 2, "spins": "parallel", "J_meV": -5.2}, {"pair": "Fe–Fe", "distance_Å": 5.51, "neighbours": 2, "spins": "parallel", "J_meV": 1.2}, {"pair": "Fe–Fe", "distance_Å": 6.17, "neighbours": 4, "spins": "opposed", "J_meV": -2.3}, {"pair": "Fe–Fe", "distance_Å": 6.17, "neighbours": 4, "spins": "parallel", "J_meV": 1.7}, {"pair": "Fe–Fe", "distance_Å": 6.92, "neighbours": 4, "spins": "parallel", "J_meV": 1.1}, {"pair": "Fe–Fe", "distance_Å": 6.92, "neighbours": 4, "spins": "opposed", "J_meV": -0.9}]}, "measured": ["Measurements find no magnetic order (quoted by Arnold et al., arXiv:1104.0150, 2011)."], "ground_state": {"method": "r²SCAN", "program": "dft", "energy_above_hull_meV_per_atom": 0, "magnetic_order": "antiferromagnetic"}, "notes_on_the_results": {"notes": ["In this calculation it is a metal.", "All of one atom's couplings add up to: Fe +418 meV. In such a sum each counts as positive where it favours this order. The model fades them out between 12 and 24 Å, and each sum is of the faded ones, though the chief couplings are given whole. Pairs that the crystal's symmetry relates have different couplings in this order, which no Heisenberg model on a rigid lattice would give. One cause may be that the order strains the cell, so that the pairs' lengths differ from those listed by up to 0.10 Å. The couplings are therefore averaged for all but the magnons, and then add up to: Fe +153 meV. In the model, parallel spins lie 262 meV per spin above this order, with the structure held.", "Cooled in UppASD, the model ends in a spiral or canted state, 3.2 meV per spin below this order. That gain is 4.0% of the cooled state's energy. In that state the Fe–Fe pairs at 2.76 Å that are opposed in this order have a mean cosine of +0.99, and the Fe–Fe pairs at 2.76 Å that are parallel in this order have a mean cosine of −0.99.", "In a classical Monte Carlo (UppASD) the cooled state orders at 273 K, against 617 K in mean field. Since that state isn't the collinear order that was calculated, neither of its temperatures is given as a value. Couplings from small turns may not hold so far from the calculated order, so they suggest only that turning some spins would lower it.", "The response is on a k-mesh of 648 points, with a smearing of 0.1 eV.", "A metal's distant couplings converge slowly. In our test on 142 metals of up to 16 atoms, by the force theorem, a k-mesh 1.5 times as fine, with the couplings faded out by 36 Å, changed the mean-field temperature by a median 1%. It changed those stiffnesses and magnon speeds that we would give as values by a median 3%, and one in ten by over 14%, and it reversed the order's stability against small turns in 9 of the metals.", "The remaining notes are on the crystal's structure and ground state.", "Its volume ends 5% larger than in the measured structure from which it began, which is beyond the usual error.", "In its magnetic order, a distortion strains the crystal by up to 1.8%, which is averaged out in the structure that is given."]}, "run_times": {"this_property": ["r²SCAN single point (10 atoms, 96 k-points, spin-polarised, light settings): 9 s on 4 vCPUs (Intel Xeon).", "r²SCAN single point with exchange couplings (10 atoms, 648 k-points, spin-polarised): 11 min on 8 vCPUs (Intel Xeon).", "UppASD, classical Heisenberg Monte Carlo temperature scan with the model's ground state and spin waves (4 spins and 2,428 couplings per cell, supercells of some thousands of spins): 6.6 min on 4 vCPUs (AMD EPYC).", "Together these used 1.9 vCPU-hours."]}}